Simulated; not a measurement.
{"formula": "Cr2ZrTaO8", "space_group": "Cmmm", "property": "surface energy and work function", "of": {"face": "(1 0 0)", "termination": "2 O, with Cr2ZrTaO4 at 1.23 Å beneath it as cut"}, "method": {"name": "r²SCAN on a slab", "program": "dft", "known_error": "In our r²SCAN tests on four faces of Fe and Ni, work functions were 0.25 to 1.0 eV too low, and Fe's mean surface energy matched measurement; other magnets' are untested."}, "notes": ["The slab was started in the crystal's magnetic order, and no other was tried at the face.", "The surface stress is rough: in our test on one face of a metal, it went from 0.8 to 1.9 N/m with the mesh and the thickness.", "The moments are sizes, for each element's outermost atoms, however deep those lie. Each is within a sphere whose radius is about 0.4 of its atom's shortest bond, so a change in that bond at the face changes the value by that alone.", "The cut breaks 5.0 Ta–O (2.01 Å) and 5.0 Zr–O (2.07 Å) bonds per nm², for the two new faces together.", "The slab's atoms weren't shaken in DFT, so any distortion that orders the orbitals at the face may have been missed. In our tests with a U on six faces whose ions have a choice of orbitals, shaking lowered two surface energies, by 12 and 23%.", "The slab is bare and stoichiometric. A learned potential (PET-OMat) chose its cut and starting positions, from which r²SCAN relaxed it, with its middle held. A reconstruction may have been missed, and no other thickness was tried.", "The values leave out spin–orbit coupling.", "The remaining notes are on the crystal's structure and ground state.", "Without a U, r²SCAN can turn an insulating oxide or halide with moments into a metal.", "r²SCAN can give a metal moments that are too large, or that the real one lacks, and can choose the wrong order."], "caution": "Some of these results are doubtful; see the notes after them.", "values": {"surface_energy_J_per_m2": 1.16, "work_function_eV": 5.46, "tensile_surface_stress_averaged_over_directions_N_per_m": 1.0, "outer_atoms_move_out_from_slab_middle_A": {"O": {"least": -0.12, "greatest": 0.0}}, "moment_within_spheres_of_topmost_atoms_μB": {"Cr": 1.86}, "their_moment_within_spheres_in_the_crystal_μB": {"Cr": 2.15}}, "structure": {"cell": {"a": 6.544, "b": 6.535, "c": 6.162}, "sites": [["Cr", "4k", 0, 0, 0.2501], ["Zr", "2b", 0.5, 0, 0], ["Ta", "2c", 0.5, 0, 0.5], ["O", "4g", 0.1831, 0, 0], ["O", "4h", 0.1931, 0, 0.5], ["O", "8n", 0, 0.2982, 0.2623]], "relaxed_in": "r²SCAN", "starting_structure": "a calculated one from the Alexandria database", "slab": {"atoms": 48, "thickness_A": 13.1, "surface_cell": {"a": 6.16, "b": 6.53, "gamma": 90.0}}}, "ground_state": {"method": "r²SCAN", "program": "dft", "energy_above_hull_meV_per_atom": 69, "magnetic_order": "ferromagnetic"}, "notes_on_the_results": {"notes": ["In r²SCAN+U (U = 1 eV on Cr) the crystal is a metal. Here it's relaxed and cut without the U, which our slabs keep only for closed shells, or for magnets with a clear gap. The slab's d or f electrons may still have settled in other orbitals than the crystal's, which isn't checked directly.", "The remaining notes are on the crystal's structure and ground state.", "The ground state's Fermi level lies about 0.6 eV below a gap of about 0.8 eV, with 1 hole between them for every 12 atoms."]}, "run_times": {"this_property": ["The learned potential PET-OMat, first guess at the structure, which DFT may not use (12 atoms): 10 s on 4 vCPUs (Intel Xeon).", "The learned potential PET-OMat, screening and relaxations of candidate slabs, 3 runs (at most 96 atoms): from 92 s (1 face) to 6.0 min (13 faces) on 16 vCPUs (Intel Xeon), summing to 9.6 min.", "r²SCAN relaxation in a fixed cell, 3 runs (spin-polarised, cell with vacuum): from 92 s (48 atoms, 36 k-points, 6 steps) to 2.5 min (36 atoms, 48 k-points, 7 steps) on 16 vCPUs (Intel Xeon), summing to 6.3 min.", "r²SCAN single point, 6 runs (spin-polarised): from 47 s (12 atoms, 1,620 k-points) to 2.5 min (36 atoms, 108 k-points, cell with vacuum) on 16 vCPUs, summing to 8.1 min.", "Together these used 6.4 vCPU-hours.", "These runs were for 3 cuts of its faces together."]}}